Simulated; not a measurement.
{"formula": "CuGaTiSe3", "space_group": "Cmcm", "property": "electric field gradients and quadrupole couplings", "method": {"name": "r²SCAN", "program": "dft", "known_error": "In our tests on 74 crystals, 83 quadrupole couplings of various elements lay typically 10% from the measured ones, and within 25% four times in five, though small ones can be far off."}, "notes": ["The gradients are for atoms at rest. Vzz is the tensor's principal value of largest size. A coupling is the size of eQVzz/h, for the isotope's tabulated quadrupole moment Q (Stone, IAEA, INDC(NDS)-0833, 2021). A site's number counts its element's sites in the structure's order.", "The remaining notes are on the crystal's structure and ground state.", "r²SCAN puts Cu's and Ag's filled d levels too high, so such a compound's gap is typically 0.6 to 1.1 eV too narrow, and can close."], "caution": "Some of these results are doubtful; see the notes after them.", "structure": {"cell": {"a": 3.686, "b": 13.524, "c": 9.799}, "sites": [["Ga", "4c", 0, 0.242, 0.25], ["Cu", "4c", 0, 0.5349, 0.25], ["Ti", "4a", 0, 0, 0], ["Se", "4c", 0, 0.923, 0.25], ["Se", "8f", 0, 0.3685, 0.5495]], "relaxed_in": "r²SCAN", "starting_structure": "a guess, made by putting other elements into a known structure and scaling its cell"}, "values": {"sites": {"Ga": {"Vzz_1e21_V_per_m2": 0.76, "asymmetry": 0.05, "isotope": "69Ga", "quadrupole_coupling_size_MHz": 3.14, "highest_NQR_line_MHz": 1.57}, "Cu": {"Vzz_1e21_V_per_m2": -0.29, "asymmetry": 0.21, "Vzz_axis": "along b", "isotope": "63Cu", "quadrupole_coupling_size_MHz": 1.55, "highest_NQR_line_MHz": 0.78}, "Ti": {"Vzz_1e21_V_per_m2": 2.05, "asymmetry": 0.93, "isotope": "49Ti", "quadrupole_coupling_size_MHz": 12.2, "highest_NQR_line_MHz": 2.38}, "Se1": {"Vzz_1e21_V_per_m2": 2.28, "asymmetry": 0.22}, "Se2": {"Vzz_1e21_V_per_m2": 3.88, "asymmetry": 0.25}}}, "ground_state": {"method": "r²SCAN", "program": "dft", "energy_above_hull_meV_per_atom": 168, "magnetic_order": "none"}, "notes_on_the_results": {"notes": ["At Cu, a coarser mesh of k-points changes the gradient by 5%.", "By Löwdin's projections, Cu's d orbitals hold 9.71 electrons, and dxy + dx²−y² − (dxz + dyz)/2 − dz² is +0.01, with z along the axis of Vzz. These counts move charge from anions to cations, so they compare only between sites with like neighbours, and to about 0.03 electron. A positive imbalance makes Vzz more positive, but uneven p orbitals, which aren't counted, often outweigh it.", "At Ga, Ti, Se1 and Se2, a coarser mesh of k-points may change the gradient by up to a quarter, or by 0.04 × 10²¹ V/m² where it is small.", "Where the asymmetry is near 1, Vzz's sign and axis say little."]}, "run_times": {"this_property": ["r²SCAN single point with electric field gradients, 2 runs (12 atoms): 13 s (432 k-points) and 29 s (864 k-points) on 16 vCPUs (AMD EPYC).", "r²SCAN single point (12 atoms, 432 k-points): 20 s on 16 vCPUs (AMD EPYC).", "Together these used 17 vCPU-minutes."]}}